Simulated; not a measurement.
{"formula": "Sr2LaPaAs4", "space_group": "P2/m", "property": "orbital make-up of the electronic states", "method": {"name": "r²SCAN+rVV10, with Löwdin's projections of the states", "program": "our DFT code", "known_error": "In our tests on 61 crystals, our DFT code and VASP agreed within 0.05 eV on a centre and 1 point on a share nine times in ten, but another choice of orbitals often changes a share by 10 to 60% of itself, and typically moves a centre by 0.1 eV, or by 0.3 for an early metal's d and 0.7 for a metal's p."}, "notes": ["Our DFT code projects the states on free atoms' orbitals, made orthogonal by Löwdin's method, and our own script averages over energy, so counts and shares are approximate.", "A shell's centre is the mean energy of the middle 80% of its filled states, over all its element's atoms, and its marks are the means around their 10% and 90% points. Its count includes its share of the bonds, so a formally empty shell has one too.", "Energies are from the valence-band top, and states are counted down to −12 eV, or −17 for La 5d, Pa 6d, As 4s and As 4p. A shell may have gaps between its marks, so its centre is a mean and needn't be a level. Weight in a distant band can pull a mark far out, and the centre too.", "In reality the 5f states of Pa are much changed by spin–orbit coupling and by correlation, which are left out, so their figures are only a rough guide.", "The shares of the highest filled and the lowest empty state are means over any states that are degenerate with them. Those within 0.3 eV can differ, since a flatter band nearby can outweigh that state.", "The rest of the states lies in shells that aren't named, such as most elements' outer s, or in no orbital, as between the atoms. Most metals' empty p shells aren't projected on, so their neighbours' counts and shares take in part of that weight.", "The empty d shell of Sr is projected on for the shares, and not for the counts.", "The d shells of Sr, La and Pa are wide enough to take in part of the neighbours' states, so their weight in the filled states can be too high.", "The f shell of La is empty in the free atom, so its count is mixed in from other states, and its weight in the filled states depends much on the projection.", "The remaining notes are on the crystal's structure and ground state.", "Few compounds of Pa have been made, so a missing competing phase is likelier than usual."], "caution": "The crystal's structure or ground state is in some doubt; see the notes after the results.", "values": {"filled_shells": {"La 5d": {"electrons_per_atom": 1.9, "centre_eV": null, "lower_mark_eV": null, "upper_mark_eV": -0.9}, "La 4f": {"electrons_per_atom": 0.2, "centre_eV": -1.02, "lower_mark_eV": -4.3, "upper_mark_eV": -0.4}, "Pa 6d": {"electrons_per_atom": 2.9, "centre_eV": null, "lower_mark_eV": null, "upper_mark_eV": -1.3}, "Pa 5f": {"electrons_per_atom": 1.6, "centre_eV": -1.0, "lower_mark_eV": -2.5, "upper_mark_eV": -0.5}, "As 4s": {"electrons_per_atom": 1.6, "centre_eV": -9.58, "lower_mark_eV": -10.1, "upper_mark_eV": -8.9}, "As 4p": {"electrons_per_atom": 4.1, "centre_eV": -1.57, "lower_mark_eV": -2.8, "upper_mark_eV": -0.7}}, "shares_within_0.3_eV_of_the_valence_band_top_percent": {"As 4p": 69, "Pa 5f": 11, "Sr 4d": 8, "La 4f": 5, "La 5d": 2, "Pa 6d": 2, "the rest": 2}, "shares_within_0.3_eV_of_the_conduction_band_bottom_percent": {"Pa 5f": 42, "Sr 4d": 23, "Pa 6d": 15, "La 5d": 14, "As 4p": 3, "the rest": 2}, "shares_of_the_highest_filled_state_percent": {"As 4p": 78, "Sr 4d": 11, "La 4f": 7, "Pa 6d": 1, "the rest": 3}, "shares_of_the_lowest_empty_state_percent": {"Sr 4d": 41, "Pa 6d": 35, "La 5d": 18, "As 4p": 3, "the rest": 3}}, "structure": {"cell": {"a": 7.496, "b": 4.331, "c": 7.526, "beta": 109.23}, "sites": [["Sr", "1a", 0, 0, 0], ["Sr", "1e", 0.5, 0.5, 0], ["La", "1f", 0, 0.5, 0.5], ["Pa", "1g", 0.5, 0, 0.5], ["As", "2m", 0.2614, 0, 0.7252], ["As", "2n", 0.2749, 0.5, 0.2801]], "relaxed_in": "r²SCAN+rVV10", "starting_structure": "a calculated one from the Alexandria database"}, "ground_state": {"method": "r²SCAN+rVV10", "program": "our DFT code", "energy_above_hull_meV_per_atom": 17, "magnetic_order": "none"}, "notes_on_the_results": {"notes": ["Part of La 5d lies far down, among the s bands, which pull its lower mark down to −8.8 eV, and can pull its centre too, which comes out at −2.33 eV, so neither is given as a value.", "Part of Pa 6d lies far down, among the s bands, which pull its lower mark down to −9.7 eV, and can pull its centre too, which comes out at −3.06 eV, so neither is given as a value.", "The remaining notes are on the crystal's structure and ground state.", "At its size, the gap in r²SCAN+rVV10 is typically 20 to 40% too narrow, by our tests, and can be under half the real one."]}, "run_times": {"this_property": ["Our DFT code, r²SCAN+rVV10 single point with density of states, 2 runs (8 atoms, 112 k-points, 832-point k-mesh for the density of states): 49 to 71 s each on 16 vCPUs (Intel Xeon).", "Of these, the runs added for the analysis of the shells (methods run: r²SCAN+rVV10) used 19 vCPU-minutes.", "Of these, the runs added for the analysis of the band edges (methods run: r²SCAN+rVV10) used 13 vCPU-minutes.", "A calculation may also rest on runs that weren't added for it."]}}